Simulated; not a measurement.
{"formula": "Cu3TeS3F", "space_group": "R3m", "property": "band gap under pressure", "method": {"name": "r²SCAN, from cells of slightly less and more volume with the shape and atoms relaxed, at 0 K", "program": "dft", "known_error": "In our tests of r²SCAN on nine mostly stiff crystals without moments, the gap's dE/d ln V was on average 1.0 eV from the measured one and its dE/dP 7 meV per GPa, though a soft crystal's error per GPa can be many times that."}, "notes": ["The slopes leave out spin–orbit coupling, which can change them.", "The remaining notes are on the crystal's structure and ground state.", "r²SCAN puts Cu's and Ag's filled d levels too high, so such a compound's gap is typically 0.6 to 1.1 eV too narrow, and can close."], "caution": "Some of these results are doubtful; see the notes after them.", "structure": {"cell": {"a": 7.176, "c": 9.945}, "sites": [["Cu", "9b", 0.1592, 0.8408, 0], ["Te", "3a", 0, 0, 0.6603], ["S", "9b", 0.1719, 0.8281, 0.7723], ["F", "3a", 0, 0, 0.3532]], "relaxed_in": "r²SCAN", "starting_structure": "a calculated one from the Open Quantum Materials Database"}, "values": {"gap_slope_with_pressure_meV_per_GPa": -16.4, "gap_slope_with_log_volume_eV": 1.1, "least_direct_gap_slope_with_log_volume_eV": null, "hydrostatic_bulk_modulus_GPa": 67.2}, "ground_state": {"method": "r²SCAN", "program": "dft", "energy_above_hull_meV_per_atom": 91, "band_gap_eV": 0.59, "band_gap_with_spin_orbit_eV": 0.57, "magnetic_order": "none"}, "notes_on_the_results": {"notes": ["With 2% less and more volume (steps of 0.02 in ln V), and the shape and atoms relaxed, the pressure changes by +1.41 and −1.28 GPa, which is a bulk modulus of 67.2 GPa. Each 1% of volume changes a by 0.32% and c by 0.35%.", "The r²SCAN gap changes by −22 meV when squeezed and by +22 meV when stretched, so dE/d ln V is 1.10 eV and dE/dP is −16.4 meV per GPa.", "The least direct gap changes by −26 meV when squeezed and by −8 meV when stretched. Those make no single slope. The squeezed side alone gives a dE/d ln V of 1.28 eV and the stretched side −0.39, and neither counts as a result."]}, "run_times": {"this_property": ["r²SCAN relaxation in a fixed cell, 5 runs (8 atoms, 7×7×7 k-mesh): from 6 s (4 steps) to 15 s (5 steps) on 16 vCPUs, summing to 57 s.", "r²SCAN single point with band energies, 3 runs (8 atoms, 175 k-points, bands at 32 k-points): 10 to 16 s each on 4 vCPUs, summing to 40 s.", "Together these used 18 vCPU-minutes."]}}